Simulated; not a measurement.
{"formula": "NiSi3P2", "space_group": "P1", "property": "electric field gradients and quadrupole couplings", "method": {"name": "r²SCAN", "program": "our DFT code", "known_error": "In our tests on 74 crystals, 83 quadrupole couplings of various elements lay typically 10% from the measured ones, and within 25% four times in five, though small ones can be far off."}, "notes": ["The gradients are for atoms at rest. Vzz is the tensor's principal value of largest size. A coupling is the size of eQVzz/h, for the isotope's tabulated quadrupole moment Q (Stone, IAEA, INDC(NDS)-0833, 2021). A site's number counts its element's sites in the structure's order."], "caution": "Some of these results are doubtful; see the notes after them.", "values": {"sites": {"Ni1": {"Vzz_1e21_V_per_m2": -3.8, "asymmetry": 0.39, "Vzz_axis": "at 23° to its shortest bond (to Si)", "isotope": "61Ni", "quadrupole_coupling_size_MHz": 14.9, "highest_NQR_line_MHz": 7.64}, "Ni2": {"Vzz_1e21_V_per_m2": -2.65, "asymmetry": 0.83, "Vzz_axis": "at 74° to its shortest bond (to Si)", "isotope": "61Ni", "quadrupole_coupling_size_MHz": 10.4, "highest_NQR_line_MHz": 5.75}, "Si1": {"Vzz_1e21_V_per_m2": -4.09, "asymmetry": 0.22}, "Si2": {"Vzz_1e21_V_per_m2": 1.6, "asymmetry": 0.84}, "Si3": {"Vzz_1e21_V_per_m2": -3.64, "asymmetry": 0.48}, "Si4": {"Vzz_1e21_V_per_m2": -3.72, "asymmetry": 0.42}, "Si5": {"Vzz_1e21_V_per_m2": -0.74, "asymmetry": 0.83}, "Si6": {"Vzz_1e21_V_per_m2": -3.08, "asymmetry": 0.31}, "P1": {"Vzz_1e21_V_per_m2": -1.51, "asymmetry": 0.67}, "P2": {"Vzz_1e21_V_per_m2": 1.59, "asymmetry": 0.99}, "P3": {"Vzz_1e21_V_per_m2": 1.82, "asymmetry": 0.78}, "P4": {"Vzz_1e21_V_per_m2": -1.65, "asymmetry": 0.63}}}, "structure": {"cell": {"a": 4.709, "b": 5.372, "c": 7.864, "alpha": 92.11, "beta": 92.93, "gamma": 108.51}, "sites": [["Ni", "1a", 0, 0, 0], ["Ni", "1a", 0.1491, 0.2833, 0.4415], ["Si", "1a", 0.1958, 0.7326, 0.8462], ["Si", "1a", 0.3063, 0.0297, 0.2472], ["Si", "1a", 0.4903, 0.2982, 0.669], ["Si", "1a", 0.7238, 0.6192, 0.1101], ["Si", "1a", 0.8249, 0.2358, 0.1997], ["Si", "1a", 0.8297, 0.8963, 0.5126], ["P", "1a", 0.3292, 0.3876, 0.9261], ["P", "1a", 0.4324, 0.6653, 0.3302], ["P", "1a", 0.6549, 0.9761, 0.7687], ["P", "1a", 0.9509, 0.5442, 0.5979]], "relaxed_in": "r²SCAN", "starting_structure": "a calculated one from the Alexandria database"}, "ground_state": {"method": "r²SCAN", "program": "our DFT code", "energy_above_hull_meV_per_atom": 53, "magnetic_order": "none"}, "notes_on_the_results": {"notes": ["By Löwdin's projections, Ni1's d orbitals hold 8.80 electrons, and dxy + dx²−y² − (dxz + dyz)/2 − dz² is −0.05, with z along the axis of Vzz; Ni2's d orbitals hold 8.80 electrons, and dxy + dx²−y² − (dxz + dyz)/2 − dz² is −0.05, with z along the axis of Vzz. These counts move charge from anions to cations, so they compare only between sites with like neighbours, and to about 0.03 electron. A positive imbalance makes Vzz more positive, but uneven p orbitals, which aren't counted, often outweigh it.", "The gradient at Ni1 and Ni2 is less sure than the known error says. In our repeats of gradients over 0.3 × 10²¹ V/m² that passed our other checks, our DFT code's and VASP's sizes differed by over a quarter at 17 of 48 sites of Ni and 12 of 44 of Ir, against 4% of all others.", "At Si1, Si2, Si3, Si4, Si5, Si6, P1, P2, P3 and P4, a coarser mesh of k-points may change the gradient by up to a quarter, or by 0.04 × 10²¹ V/m² where it is small.", "Where the asymmetry is near 1, Vzz's sign and axis say little."]}, "run_times": {"this_property": ["Our DFT code, r²SCAN single point with electric field gradients, 2 runs (12 atoms): 25 s (486 k-points) and 48 s (1,056 k-points) on 16 vCPUs (AMD EPYC).", "Our DFT code, r²SCAN single point (12 atoms, 486 k-points): 31 s on 16 vCPUs (AMD EPYC).", "Together these used 28 vCPU-minutes."]}}